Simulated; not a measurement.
{"formula": "Ba2NiAgZn6", "space_group": "Fm-3m", "property": "electric field gradients and quadrupole couplings", "method": {"name": "r²SCAN", "program": "dft", "known_error": "In our tests on 74 crystals, 83 quadrupole couplings of various elements lay typically 10% from the measured ones, and within 25% four times in five, though small ones can be far off."}, "notes": ["The gradients are for atoms at rest. Vzz is the tensor's principal value of largest size. A coupling is the size of eQVzz/h, for the isotope's tabulated quadrupole moment Q (Stone, IAEA, INDC(NDS)-0833, 2021)."], "structure": {"cell": {"a": 9.696}, "sites": [["Ba", "8c", 0.25, 0.25, 0.25], ["Ni", "4a", 0, 0, 0], ["Ag", "4b", 0.5, 0.5, 0.5], ["Zn", "24e", 0.2379, 0, 0]], "relaxed_in": "r²SCAN", "starting_structure": "a calculated one from the Alexandria database"}, "values": {"sites": {"Ba": {"Vzz_1e21_V_per_m2": 0.0}, "Ni": {"Vzz_1e21_V_per_m2": 0.0}, "Ag": {"Vzz_1e21_V_per_m2": 0.0}, "Zn": {"Vzz_1e21_V_per_m2": -10.9, "asymmetry": 0.0, "Vzz_axis": "along ⟨100⟩ (along its bonds to Ag and Ni)", "isotope": "67Zn", "quadrupole_coupling_size_MHz": 32.0, "highest_NQR_line_MHz": 9.61}}}, "ground_state": {"method": "r²SCAN", "program": "dft", "energy_above_hull_meV_per_atom": 117, "magnetic_order": "none"}, "notes_on_the_results": {"notes": ["Among the atoms of Zn, Vzz lies along 3 different directions."]}, "run_times": {"this_property": ["r²SCAN single point with electric field gradients (10 atoms, 12×12×12 k-mesh): 22 s on 16 vCPUs (Intel Xeon).", "r²SCAN single point with electric field gradients (10 atoms, 1,024 k-points): 35 s on 4 vCPUs (Intel Xeon).", "Together these used 8.2 vCPU-minutes."]}}